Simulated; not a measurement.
{"formula": "Ba2UN3", "space_group": "Cmme", "property": "effective masses", "method": {"name": "r²SCAN without spin–orbit coupling or phonons, as the bare bands' conductivity masses, averaged over each edge's carriers at 300 K", "program": "The DFT code and BoltzTraP2 26.3.1", "known_error": "We have no test on magnets or on f bands, whose masses depend strongly on the functional."}, "notes": ["A carrier's mass is the harmonic mean over directions.", "The distance to the next band is the least at one k-point, among the states within 0.1 eV of the edge.", "The moments are held in their order, which a real crystal may have lost at 300 K. Another order, even of nearly the same energy, can halve or double a heavy mass.", "Values are capped at 50 mₑ. A heavier mass is only rough, and the interpolation's noise can make it far too light.", "In reality an actinide's 5f bands are much changed by spin–orbit coupling and by correlation, which are left out, so the figures for any edge that is made of them are only a rough guide.", "The remaining notes are on the crystal's structure and ground state.", "A partly filled 5f shell has several states in r²SCAN, and a calculation can end in one that is up to 0.1 eV per atom above the lowest, with another gap and another ranking of the magnetic orders. In our tests against measurement, r²SCAN bound U₂N₃ too strongly, by 0.12 to 0.15 eV per atom, though it had UN's formation energy right.", "The ground state's moments on uranium are the spins alone, without the orbital moments that spin–orbit coupling brings. The real moments on uranium, and their order, may be quite different, or they may vanish.", "r²SCAN puts the filled 5f levels of uranium too high and the empty ones too low, so the real gap may be much wider than r²SCAN's.", "The ground state's two gaps alone don't show whether spin–orbit coupling has inverted the bands.", "With spin–orbit coupling a gap in r²SCAN is usually too narrow, unless the bands are inverted, so it needn't be nearer the real one than the gap without.", "r²SCAN can choose the wrong magnetic order, or give one to a crystal that really has none."], "caution": "Some of these results are doubtful; see the notes after them.", "structure": {"cell": {"a": 6.174, "b": 13.693, "c": 6.047}, "sites": [["Ba", "8m", 0, 0.0981, 0.2392], ["U", "4g", 0, 0.25, 0.7507], ["N", "4e", 0.25, 0.25, 0], ["N", "8m", 0, 0.1061, 0.7305]], "relaxed_in": "r²SCAN", "starting_structure": "a calculated one from the Alexandria database"}, "values": {"electron_mass_mₑ": 1.1, "electron_masses_by_direction_mₑ": {"along b": 0.76, "along c": 0.99, "along a": 2.5}, "electron_density_of_states_mass_mₑ": 1.1, "effective_density_of_conduction_states_at_300_K_per_cm3": 2.8e+19, "distance_to_the_next_conduction_band_of_its_spin_eV": 0.29, "hole_mass_mₑ": 1.2, "hole_masses_by_direction_mₑ": {"along a": 0.75, "along c": 0.85, "along b": "over 50"}, "hole_density_of_states_mass_mₑ": 1.7, "effective_density_of_valence_states_at_300_K_per_cm3": 5.7e+19, "distance_to_the_next_valence_band_of_its_spin_eV": 0.34}, "ground_state": {"method": "r²SCAN", "program": "dft", "energy_above_hull_meV_per_atom": 37, "magnetic_order": "antiferromagnetic"}, "notes_on_the_results": {"notes": ["Spin–orbit coupling, which is left out, takes much of r²SCAN's gap, so the real masses may be far from these, and even several times lighter.", "Holes: 0.75 mₑ along a, 0.85 along c and 1300 along b, with a harmonic mean of 1.20. Their density-of-states mass, with all bands and valleys, is 1.73 mₑ. At the edge's own wavevector, the next band of its spin lies 0.44 eV lower. Among the states within 0.1 eV of the edge, that vertical distance falls to about 0.34 eV.", "The gap of these bands, 0.23 eV, is well under HSE06's, 0.61, so their edges may be other states than the real ones, or have other shapes.", "The magnetic cell is twice as large as the crystal's primitive cell. That folds the bands, so the next band can be the same one, brought from another wavevector."]}, "run_times": {"this_property": ["r²SCAN single point with band energies, 5 runs (24 atoms, 72 k-points, spin-polarised): from 54 s (bands at 27 k-points) to 3.1 min (bands at 320 k-points) on 16 vCPUs (Intel Xeon), summing to 9.8 min.", "BoltzTraP2, band interpolation and Boltzmann transport (24 atoms, 14 bands, 262 irreducible k-points): 5 s on 4 vCPUs (AMD EPYC).", "Together these used 2.6 vCPU-hours."]}}